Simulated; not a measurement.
{"formula": "C12H44Cl6N6O4", "space_group": "P-1", "property": "effective masses", "method": {"name": "r²SCAN+rVV10 without spin–orbit coupling or phonons, as the bare bands' conductivity masses, averaged over each edge's carriers at 300 K", "program": "The DFT code and BoltzTraP2 26.3.1"}, "notes": ["A carrier's mass is the harmonic mean over directions.", "The distance to the next band is the least at one k-point, among the states within 0.1 eV of the edge.", "A density-of-states mass gives the effective density of states at 300 K, and can lie under the conductivity mass where a band isn't parabolic.", "Coordinates of k are in the reciprocal axes of the conventional cell.", "The remaining notes are on the crystal's structure and ground state.", "In a crystal of molecules, the gap in r²SCAN+rVV10 was typically 35 to 45% narrower than by G₀W₀ in our tests."], "caution": "Some of these results are doubtful; see the notes after them.", "values": {"electron_mass_mₑ": 1.5, "electron_masses_by_direction_mₑ": {"at 17° from [1−10]": 1.1, "at 8° from [110]": 1.2, "at 17° from the normal to the ab plane": 3.9}, "electron_density_of_states_mass_mₑ": 1.7, "effective_density_of_conduction_states_at_300_K_per_cm3": 5.4e+19, "conduction_bottom_at": "Γ", "distance_to_the_next_conduction_band_eV": 0.55, "hole_mass_mₑ": 7.6, "hole_masses_by_direction_mₑ": {"at 16° from b": 4.6, "at 19° from a": 7.9, "at 6° from the normal to the ab plane": 19}, "hole_density_of_states_mass_mₑ": 6.7, "effective_density_of_valence_states_at_300_K_per_cm3": 4.4e+20, "valence_top_at": "zone-boundary point k = (0.5, 0.5, 0.5)", "distance_to_the_next_valence_band_eV": 0.0}, "structure": {"cell": {"a": 7.245, "b": 8.008, "c": 11.221, "alpha": 87.73, "beta": 77.83, "gamma": 88.61}, "sites": [["C", "2i", 0.0788, 0.1666, 0.2517], ["C", "2i", 0.1098, 0.7679, 0.7699], ["C", "2i", 0.1672, 0.6114, 0.5731], ["C", "2i", 0.2993, 0.7445, 0.5051], ["C", "2i", 0.3245, 0.9453, 0.1884], ["C", "2i", 0.3705, 0.9132, 0.3124], ["H", "2i", 0.0204, 0.3032, 0.8655], ["H", "2i", 0.0285, 0.9177, 0.2339], ["H", "2i", 0.0235, 0.6345, 0.5598], ["H", "2i", 0.0762, 0.1448, 0.3487], ["H", "2i", 0.0691, 0.5142, 0.7503], ["H", "2i", 0.1034, 0.7394, 0.8666], ["H", "2i", 0.1156, 0.0217, 0.1006], ["H", "2i", 0.1177, 0.7891, 0.3873], ["H", "2i", 0.1603, 0.5843, 0.0999], ["H", "2i", 0.1917, 0.2534, 0.2143], ["H", "2i", 0.2214, 0.8582, 0.7384], ["H", "2i", 0.2123, 0.4863, 0.5424], ["H", "2i", 0.2723, 0.8655, 0.5475], ["H", "2i", 0.2975, 0.5746, 0.719], ["H", "2i", 0.2719, 0.3859, 0.9583], ["H", "2i", 0.3029, 0.66, 0.3325], ["H", "2i", 0.3458, 0.833, 0.1352], ["H", "2i", 0.3403, 0.0214, 0.3701], ["H", "2i", 0.4032, 0.5337, 0.9113], ["H", "2i", 0.4173, 0.0414, 0.1389], ["H", "2i", 0.4477, 0.7097, 0.4979], ["H", "2i", 0.4793, 0.1184, 0.7004], ["O", "2i", 0.0713, 0.6306, 0.1702], ["O", "2i", 0.2851, 0.5058, 0.9671], ["N", "2i", 0.1263, 0.005, 0.1916], ["N", "2i", 0.1622, 0.6084, 0.7064], ["N", "2i", 0.2635, 0.7696, 0.3799], ["Cl", "2i", 0.1665, 0.1628, 0.5849], ["Cl", "2i", 0.2154, 0.1319, 0.9268], ["Cl", "2i", 0.423, 0.4318, 0.282]], "relaxed_in": "r²SCAN+rVV10", "starting_structure": "a measured one from the Crystallography Open Database"}, "ground_state": {"method": "r²SCAN+rVV10", "program": "dft", "energy_above_hull_meV_per_atom": 110, "magnetic_order": "none"}, "notes_on_the_results": {"on_the_method": {"known_error": "We have no test on crystals of molecules or on bands as narrow as its holes', whose masses depend strongly on the functional, and whose real carriers often hop as small polarons."}}, "run_times": {"this_property": ["r²SCAN+rVV10 single point with band energies, 5 runs (72 atoms, 18 k-points): from 22 s (bands at 46 k-points) to 49 s (bands at 320 k-points) on 16 vCPUs, summing to 3.0 min.", "BoltzTraP2, band interpolation and Boltzmann transport (72 atoms, 12 bands, 573 irreducible k-points): 7 s on 4 vCPUs (AMD EPYC).", "Together these used 48 vCPU-minutes."]}}